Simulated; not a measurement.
{"material": "GaN with Sc on 50% of the cation sites, with the dopants in quasi-random arrangement 2, stress-free", "series": ["GaN with 24 Sc on cation sites, in a cell of 48 formula units, stress-free: the dopants' arrangement changes", "GaN with n Sc on cation sites, in a cell of 48 formula units, with the dopants in quasi-random arrangement 2, stress-free: the number n changes"], "method": "Plane-wave PAW DFT in our DFT code, with static nuclei, in a neutral periodic cell of 48 formula units, Ga24Sc24N48. Structures were searched with the learned potential PET-MAD, which also proposed the steps, and relaxed on r²SCAN+rVV10's forces at the k-point (¼, ¼, ¼). Values in r²SCAN, PBEsol and LDA are each relaxed again in that functional, on its own lattice, and HSE06's are single points on the r²SCAN+rVV10 structures. Energies, gaps and charges are taken on four k-points that include Γ, after a search for lower electronic states, which also tries spin in the main method, and in the others if the gap is narrow. A gap is between the last filled and the first empty level there, a defect's included. The smooth cutoff is centred at 570 eV, or 510 eV in HSE06. The cell's size and c/a are free, and it keeps its hexagonal shape. The cations are in one fixed quasi-random arrangement. Coordinations are Hoppe's effective ones, with their weighted bond lengths. The dopants' and vacancies' sites aren't searched again in the reversed state, so it can differ in energy. Uniform reversal is a climbing elastic band on which the columns of atoms along c are held in step. The atoms are otherwise free. A barrier is its top over the starting state. That top wasn't tested for a second unstable direction, so a lower way may lie beside it. The polarisation is half the charge that a reversal moves along c, by Berry phases. Those phases, and the images' and the reversed state's energies, are at (¼, ¼, ¼). The steepest slope is the field along c at which the band's own path would run downhill throughout. Nothing is relaxed in a field, so it only estimates the intrinsic coercive field. Real films switch by nuclei and moving walls, at lower fields. The free path holds no atoms, and its barrier depends on the cell's size. It was searched with PET-MAD, on which its way between the saddles rests. The other methods have only the saddle that is highest in the main one.", "known_errors": ["The checks against measurements give mean differences, for r²SCAN+rVV10 unless another method is named. Our marks were set beforehand. A value's is in brackets, and changes between compositions or stresses have to be within 50% of their size, with 80% going the right way.", "The polarisation, against the remanent one of AlScN, AlBN, AlYN, AlGdN, GaScN and ZnMgO films: 7% off on 15 values (mark 10%); the changes are 37% off; 6 of 6 go the right way. This met our marks.", "The steepest slope of a uniform reversal's energy against its polarisation, in stress-free cells, against alloy films' coercive fields: 4.0 times as large on 9 values (mark 50%). This missed our marks. In clamped AlScN it's 6 times. Films switch by nuclei and moving walls.", "That slope's relative changes, against those of coercive fields: the changes are 39% off; 12 of 14 go the right way. This met our marks.", "Barriers have no measured values. Other dopants weren't checked, nor the effects of vacancies.", "VASP's r²SCAN+rVV10 differs by 1% on 6 barriers (of 228 meV per formula unit on average).", "In undoped crystals, on 24 barriers (of 409 meV per formula unit on average), the differences from the RPA are 3% for r²SCAN+rVV10, 4% for r²SCAN, 8% for PBEsol, 4% for LDA and 2% for HSE06.", "The free path is searched twice, the second time harder, and the lower sound one is kept. ", "Our DFT code warns that the Berry phases' mesh is coarse, but 2×2×4 k-points changed 7 polarisations by 0.2% at most.", "Another quasi-random arrangement of the dopants changed 12 uniform barriers by 4% on average, and 19 meV per formula unit at most."], "starting_state": {"r²SCAN+rVV10": {"a_A": 3.385, "c_A": 5.092, "c_over_a": 1.504, "mean_u": 0.4004, "least_and_most_buckling_of_a_column_A": [0.4, 0.61], "volume_per_cation_site_A3": 25.26, "by_element": {"Sc": {"coordination": 4.0, "bond_A": 2.085, "bader_charge_e": 1.89}, "Ga": {"coordination": 4.0, "bond_A": 1.967, "bader_charge_e": 1.63}, "N": {"coordination": 3.9, "bond_A": 2.017, "bader_charge_e": -1.76}}}, "gap_eV": {"r²SCAN+rVV10": 3.03, "HSE06": 3.81}}, "uniform_reversal": {"by the layered hexagonal structure": {"motion": "Each buckled layer flattens, and buckles the other way.", "barrier_meV_per_formula_unit": {"r²SCAN+rVV10": 76.1, "r²SCAN": 87.8, "PBEsol": 61.4, "LDA": 55.1, "HSE06": 85.0}, "polarisation_uC_per_cm2": {"r²SCAN+rVV10": 99.7, "r²SCAN": 102.3, "PBEsol": 99.6, "LDA": 96.6}, "steepest_slope_as_a_field_there_and_back_MV_per_cm": {"r²SCAN+rVV10": [8.2, 8.4], "r²SCAN": [8.9, 9.0], "PBEsol": [6.7, 6.7], "LDA": [6.6, 6.7]}, "reversed_state's_energy_meV_per_formula_unit": {"r²SCAN+rVV10": -1.4, "r²SCAN": -1.2, "PBEsol": -1.1, "LDA": -1.2}, "r²SCAN+rVV10": {"anions'_mean_travel_against_the_cations_A": 1.013, "effective_charge_of_an_anion_over_that_travel_e": -3.1, "images": {"charge_switched_uC_per_cm2": [0.0, 7.2, 16.5, 28.2, 43.5, 66.3, 99.4, 132.8, 156.0, 171.5, 183.0, 192.3, 199.4], "energy_meV_per_formula_unit": [0.0, 2.7, 11.1, 25.4, 44.6, 65.3, 75.4, 65.6, 44.5, 24.7, 10.1, 1.4, -1.4], "largest_force_left_eV_per_A": 0.03}}, "top": {"r²SCAN+rVV10": {"a_A": 3.519, "c_A": 4.511, "c_over_a": 1.282, "mean_u": 0.4996, "least_and_most_buckling_of_a_column_A": [0.0, 0.01], "volume_per_cation_site_A3": 24.19, "by_element": {"Sc": {"coordination": 4.8, "bond_A": 2.136, "bader_charge_e": 1.89}, "Ga": {"coordination": 4.2, "bond_A": 2.02, "bader_charge_e": 1.66}, "N": {"coordination": 4.4, "bond_A": 2.076, "bader_charge_e": -1.77}}}, "gap_eV": {"r²SCAN+rVV10": 1.98, "HSE06": 2.78}}}}, "lowest_free_path_found": {"search": "PET-MAD relaxed 10 paths, towards 1 reversed state. The one that was kept, by its r²SCAN+rVV10 top, began as the route by the layered hexagonal structure, taken as a moving front. It has 11 high summits in PET-MAD, of which r²SCAN+rVV10 refined 1.", "barrier_meV_per_formula_unit": {"r²SCAN+rVV10": 51.1, "r²SCAN": 55.3, "PBEsol": 45.5, "LDA": 41.5, "HSE06": 55.0}, "r²SCAN+rVV10": {"barrier_eV_per_cell": 2.45, "barrier_over_the_lowest_uniform_one": 0.67, "columns_at_the_top": {"under a fifth of the way": 8, "on their way": 15, "over four fifths of the way": 1}}, "top": {"r²SCAN+rVV10": {"a_A": 3.459, "c_A": 4.794, "c_over_a": 1.386, "mean_u": 0.4695, "least_and_most_buckling_of_a_column_A": [-0.43, 0.46], "volume_per_cation_site_A3": 24.84, "by_element": {"Sc": {"coordination": 4.3, "bond_A": 2.117, "bader_charge_e": 1.9}, "Ga": {"coordination": 3.9, "bond_A": 1.969, "bader_charge_e": 1.64}, "N": {"coordination": 3.9, "bond_A": 2.031, "bader_charge_e": -1.77}}}, "gap_eV": {"r²SCAN+rVV10": 2.25, "HSE06": 3.07}}}, "changes": {"from": "GaN with Sc on 50% of the cation sites, stress-free", "the barrier to uniform reversal by the layered hexagonal structure, in meV per formula unit": {"r²SCAN+rVV10": -2.7, "r²SCAN": -2.8, "PBEsol": -2.9, "LDA": -2.5, "HSE06": -2.9, "methods_agree_on_the_sign": "yes"}, "the barrier on the lowest free path found, in meV per formula unit": {"r²SCAN+rVV10": -2.6, "PBEsol": -3.2, "HSE06": -1.8, "methods_agree_on_the_sign": "too close to tell among these, but there is no value in r²SCAN and LDA", "note": "The other case's record lists a doubt on this."}, "the polarisation that reverses by the layered hexagonal structure, in μC/cm²": {"r²SCAN+rVV10": -1.2, "r²SCAN": -0.7, "PBEsol": -1.7, "LDA": -3.0, "methods_agree_on_the_sign": "yes"}}, "r²SCAN+rVV10_structure_at_the_top_by_the_layered_hexagonal_structure": {"cell_A": [[10.557, 0.0, 0.0], [0.0, 12.19, 0.0], [0.0, 0.0, 9.022]], "fractional_positions": {"Sc": "0.0072 0.0005 0.9771; 0.0088 0.1694 0.7178; 0.9985 0.4935 0.9699; 0.0044 0.6674 0.2226; 0.0068 0.6669 0.7235; 0.3305 0.0028 0.9745; 0.4951 0.2541 0.9747; 0.3266 0.1747 0.2286; 0.4938 0.4249 0.2330; 0.3266 0.0036 0.4777; 0.3241 0.5015 0.9723; 0.4989 0.7457 0.9759; 0.5006 0.9139 0.2265; 0.4921 0.7388 0.4740; 0.5007 0.9167 0.7245; 0.6706 0.1695 0.2250; 0.8391 0.4115 0.2335; 0.6677 0.0043 0.4761; 0.6669 0.1750 0.7235; 0.6708 0.4943 0.9754; 0.8372 0.9173 0.2258; 0.8316 0.7448 0.4720; 0.6680 0.6580 0.7233; 0.8395 0.9164 0.7231", "Ga": "0.1616 0.2520 0.9764; 0.0066 0.1666 0.2302; 0.1620 0.4185 0.2250; 0.0046 0.9986 0.4758; 0.1673 0.2565 0.4743; 0.1677 0.4154 0.7246; 0.1637 0.7523 0.9745; 0.1719 0.9171 0.2267; 0.0025 0.4985 0.4773; 0.1642 0.7480 0.4746; 0.1718 0.9163 0.7244; 0.4976 0.2577 0.4734; 0.3310 0.1747 0.7246; 0.4938 0.4182 0.7263; 0.3268 0.6668 0.2228; 0.3231 0.5011 0.4766; 0.3301 0.6676 0.7265; 0.6705 0.9998 0.9735; 0.8400 0.2439 0.9758; 0.8375 0.2497 0.4759; 0.8350 0.4113 0.7242; 0.8329 0.7509 0.9728; 0.6662 0.6617 0.2253; 0.6672 0.4934 0.4773", "N": "0.0138 0.0037 0.2233; 0.1566 0.2600 0.2318; 0.0057 0.1642 0.4737; 0.1631 0.4179 0.4794; 0.0133 0.9972 0.7287; 0.1760 0.2571 0.7185; 0.0032 0.1721 0.9739; 0.1637 0.4072 0.9700; 0.0061 0.4981 0.2211; 0.1739 0.7573 0.2279; 0.0054 0.6601 0.4735; 0.1597 0.9107 0.4770; 0.9995 0.4926 0.7257; 0.1766 0.7556 0.7210; 0.9988 0.6734 0.9733; 0.1705 0.9082 0.9736; 0.3292 0.0009 0.2265; 0.4997 0.2558 0.2190; 0.3339 0.1789 0.4733; 0.4949 0.4204 0.4790; 0.3300 0.0097 0.7244; 0.4901 0.2569 0.7286; 0.3200 0.1732 0.9795; 0.4952 0.4229 0.9796; 0.3177 0.5052 0.2270; 0.4987 0.7381 0.2242; 0.3190 0.6602 0.4738; 0.4964 0.9129 0.4754; 0.3299 0.5028 0.7215; 0.4935 0.7428 0.7257; 0.3196 0.6716 0.9755; 0.5087 0.9197 0.9747; 0.6679 0.0007 0.2334; 0.8470 0.2410 0.2342; 0.6631 0.1797 0.4750; 0.8367 0.4162 0.4780; 0.6692 0.0037 0.7158; 0.8390 0.2549 0.7175; 0.6759 0.1629 0.9737; 0.8349 0.4012 0.9788; 0.6696 0.5028 0.2252; 0.8245 0.7453 0.2296; 0.6637 0.6523 0.4797; 0.8430 0.9203 0.4736; 0.6665 0.4842 0.7258; 0.8352 0.7477 0.7155; 0.6769 0.6670 0.9695; 0.8303 0.9143 0.9751"}}, "run_times": ["one route's r²SCAN+rVV10 relaxations and elastic bands in our DFT code, with starts and steps from PET-MAD (96 atoms): 977 s on 8 vCPUs (AMD EPYC).", "a search for paths with PET-MAD, and its r²SCAN+rVV10 saddles in our DFT code, 2 runs (96 atoms): 4,396 to 8,267 s each on 8 vCPUs (AMD EPYC, Intel Xeon).", "r²SCAN+rVV10 single points in our DFT code, with a search for lower electronic states and Bader charges (96 atoms): 1,731 s on 8 vCPUs (Intel Xeon).", "the phases, bands and saddle relaxed again in r²SCAN, in our DFT code, with steps from PET-MAD (96 atoms): 727 s on 8 vCPUs (AMD EPYC).", "r²SCAN single points in our DFT code, with a search for lower electronic states (96 atoms): 1,269 s on 8 vCPUs (Intel Xeon).", "the phases, bands and saddle relaxed again in PBEsol, in our DFT code, with steps from PET-MAD (96 atoms): 521 s on 8 vCPUs (AMD EPYC).", "PBEsol single points in our DFT code, with a search for lower electronic states (96 atoms): 112 s on 8 vCPUs (Intel Xeon).", "the phases, bands and saddle relaxed again in LDA, in our DFT code, with steps from PET-MAD (96 atoms): 594 s on 8 vCPUs (Intel Xeon).", "LDA single points in our DFT code, with a search for lower electronic states (96 atoms): 126 s on 8 vCPUs (Intel Xeon).", "HSE06 single points in our DFT code, with a search for lower electronic states (96 atoms): 1,673 s on 16 vCPUs (Intel Xeon).", "r²SCAN+rVV10 single points in our DFT code, with a search for lower electronic states and Berry phases (96 atoms): 1,131 s on 8 vCPUs (Intel Xeon).", "r²SCAN single points in our DFT code, with a search for lower electronic states and Berry phases (96 atoms): 757 s on 8 vCPUs (Intel Xeon).", "PBEsol single points in our DFT code, with a search for lower electronic states and Berry phases (96 atoms): 173 s on 8 vCPUs (Intel Xeon).", "LDA single points in our DFT code, with a search for lower electronic states and Berry phases (96 atoms): 629 s on 8 vCPUs (Intel Xeon)."]}